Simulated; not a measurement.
{"formula": "FeBrCl", "space_group": "Cmc2_1", "property": "refractive index and optical absorption", "method": {"name": "r²SCAN+U+rVV10 by independent particles, moved to HSE06's gap, without excitons, local fields, phonons or spin–orbit coupling", "program": "dft", "known_error": "We have no test on magnets, and in our tests on 54 other crystals with direct gaps over 1.2 eV, it missed the refractive index measured below the gap by 3% on average."}, "notes": ["In a magnet one shift for all transitions is crude, and those within an ion's own shell, which colour many such crystals, are missing. Local fields would lower the index and the absorption most for light polarised perpendicular to its layers. In our tests on four layered semiconductors, that index less the one within the layers was 0.2 to 0.6 too high, so a large birefringence may be half the real one, and a small one many times too small or of the wrong sign.", "The onsets share the error of HSE06's gap. In our tests on 44 magnetic insulators of 3d metals, HSE06 missed the measured gap, mostly an edge of absorption, by 0.7 eV on average, and was usually too wide.", "Coordinates of k are in the reciprocal axes of the conventional cell.", "The remaining notes are on the crystal's structure and ground state.", "In our tests on five chlorides and bromides, the gap in r²SCAN with a U was up to 1.5 eV too narrow.", "r²SCAN+U+rVV10 can choose the wrong magnetic order, or give one to a crystal that really has none.", "With a U, an order of the d orbitals can distort a crystal far more than it really does."], "structure": {"cell": {"a": 3.64, "b": 6.449, "c": 12.042}, "sites": [["Fe", "4a", 0, 0.1639, 0], ["Br", "4a", 0, 0.1695, 0.3726], ["Cl", "4a", 0, 0.4993, 0.111]], "relaxed_in": "r²SCAN+U+rVV10 (U = 2.5 eV on Fe)", "starting_structure": "a calculated one, made by putting other elements into a structure from the Materials Project or the Crystallography Open Database and relaxing it with the learned potential PET-OMat"}, "values": {"refractive_index_at_long_wavelengths": 1.97, "electronic_permittivity": 3.87, "refractive_index_at_589_nm": 2.02, "refractive_index_at_589_nm_by_polarisation": {"along a": 2.07, "along b": 2.03, "along c": 1.96}, "birefringence_at_long_wavelengths": 0.092, "birefringence_at_589_nm": 0.11, "abbe_number": 23, "onset_of_direct_absorption_at_1_per_μm_eV": 3.19, "onset_above_band_gap_eV": 0.15, "onset_of_direct_absorption_at_10_per_μm_eV": 4.25, "direct_absorption_at_589_nm_per_μm": 0, "efficiency_of_an_ideal_solar_cell_0.5_μm_thick_by_direct_absorption_percent": 2.4}, "ground_state": {"method": "r²SCAN+U+rVV10", "program": "dft", "energy_above_hull_meV_per_atom": 10, "magnetic_order": "antiferromagnetic"}, "notes_on_the_results": {"notes": ["Every transition is moved up by 0.41 eV, which makes the least direct gap 3.08 eV, as in HSE06. The band gap in HSE06 is 3.04 eV, and without phonons nothing is absorbed between the two.", "The transition across r²SCAN+U+rVV10's least direct gap, at the zone-boundary point k = (0, 1, 0), is weak: its Kane energy 2|p|²/m is 0.02 eV, as a mean over polarisations (0.06 along a, 0.00 along b and 0.00 along c). No transition at that point up to 3.0 eV higher has a mean Kane energy of 1 eV.", "Some polarisation reaches 1 per μm at 3.10 eV, and each has done so by 3.71 eV. But they don't all reach it at once until 3.92 eV. By axis, it is first reached at 3.10 eV along a, 3.52 eV along b and 3.71 eV along c.", "Up to 10 eV, the mean ε₂, smoothed by 0.1 eV, has peaks of 6.3 at 8.1 eV and 6.1 at 9.5 eV.", "Sunlight (AM1.5G) offers 1.6 mA/cm² above the band gap of 3.04 eV, of which a film 500 nm thick on a mirror, with no reflection at its front, absorbs 1.0. With only the radiative loss of a perfect absorber with that gap, a film's efficiency would be 2.4%.", "The remaining notes are on the crystal's structure and ground state.", "The crystal's relaxation began in space group P6_3mc with 6 atoms in the primitive cell, and didn't keep that symmetry."]}, "run_times": {"this_property": ["HSE06 single point with band energies, 2 runs (6 atoms, 60 k-points, bands at 5 k-points, spin-polarised): 22 to 38 s each on 16 vCPUs.", "PBEsol+U single point, 2 runs (6 atoms, 16 k-points, spin-polarised): 8 to 9 s each on 4 vCPUs (Intel Xeon).", "PBEsol+U search for the lowest filling of the orbitals (6 atoms, 16 k-points, spin-polarised, light settings): 16 s on 4 vCPUs (Intel Xeon).", "r²SCAN+U+rVV10 single point with independent-particle optics (6 atoms, 300 k-points, 67 bands, k·p interpolation between the k-points, spin-polarised): 31 s on 16 vCPUs (AMD EPYC).", "r²SCAN+U+rVV10 single point with independent-particle optics (6 atoms, 300 k-points, 1 k-point for the optics, 23 empty bands, spin-polarised): 21 s on 16 vCPUs (AMD EPYC).", "Together these used 32 vCPU-minutes."]}}